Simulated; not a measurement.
{"formula": "C7H6ClN5Zn", "space_group": "P2_1/c", "property": "spin–orbit splittings at the band edges", "method": {"name": "r²SCAN with spin–orbit coupling", "program": "dft", "known_error": "In our tests on 11 semiconductors with no atom heavier than tellurium, r²SCAN's split-off energies were typically 5% under the measured ones (in Carrier and Wei, arXiv:cond-mat/0403409), while its gaps are usually too narrow, and its spin splittings have had only one test against measurement (Sakano et al., arXiv:1205.3005)."}, "notes": ["The bands, and so the gap, were made self-consistent with spin–orbit coupling, with no atom moved.", "The crystal has an inversion, which with time reversal keeps every level twofold, so no band's spins are split.", "Coordinates of k are in the reciprocal axes of the conventional cell.", "The remaining notes are on the crystal's structure and ground state.", "The gap in r²SCAN+rVV10 is typically 20 to 30% too narrow, by our tests."], "values": {"r²SCAN_gap_without_the_coupling_eV": 4.24, "r²SCAN_gap_with_the_coupling_eV": 4.23, "valence_top_at": "near k = (0.17, 0, −0.17)", "conduction_bottom_at": "zone-boundary point k = (0.5, 0, 0)", "valence_spin_splitting_meV": 0, "valence_spin_splitting_coefficient_α_eV_Å": 0, "conduction_spin_splitting_meV": 0, "conduction_spin_splitting_coefficient_α_eV_Å": 0}, "structure": {"cell": {"a": 8.655, "b": 9.206, "c": 14.095, "beta": 124.01}, "sites": [["Zn", "4e", 0.0666, 0.2287, 0.408], ["C", "4e", 0.0272, 0.0442, 0.7337], ["C", "4e", 0.2043, 0.0752, 0.7447], ["C", "4e", 0.3145, 0.0832, 0.0918], ["C", "4e", 0.3608, 0.6307, 0.3916], ["C", "4e", 0.366, 0.5218, 0.325], ["C", "4e", 0.4673, -0.0005, 0.1663], ["C", "4e", 0.4798, 0.2111, 0.0355], ["N", "4e", 0.0406, 0.6154, 0.7148], ["N", "4e", 0.0926, 0.0599, 0.3313], ["N", "4e", 0.2057, 0.5536, 0.7503], ["N", "4e", 0.2367, 0.0513, 0.3193], ["N", "4e", 0.319, 0.1875, 0.0266], ["H", "4e", 0.1782, 0.0663, 0.6594], ["H", "4e", 0.1828, 0.0673, 0.0828], ["H", "4e", 0.2442, 0.1883, 0.7712], ["H", "4e", 0.2362, 0.6537, 0.3898], ["H", "4e", 0.4534, 0.5832, 0.7156], ["H", "4e", 0.4784, 0.204, 0.4817], ["Cl", "4e", 0.1147, 0.7085, 0.0288]], "relaxed_in": "r²SCAN+rVV10", "starting_structure": "a measured one from the Crystallography Open Database"}, "ground_state": {"method": "r²SCAN+rVV10", "program": "dft", "energy_above_hull_meV_per_atom": 231, "magnetic_order": "none"}, "notes_on_the_results": {"notes": ["Without the coupling, neither edge is a threefold level that lies clear of the other bands, so no split-off energy is given."]}, "run_times": {"this_property": ["r²SCAN single point, 2 runs (80 atoms): 6 s (12 k-points) and 22 s (54 k-points) on 16 vCPUs.", "r²SCAN single point with band energies, 2 runs (80 atoms, 12 k-points): 15 s (bands at 27 k-points) and 31 s (bands at 50 k-points) on 16 vCPUs (AMD EPYC).", "r²SCAN+SOC single point with band energies (80 atoms, 12 k-points, with a search for the band edges over many further k-points): 34 s on 16 vCPUs (AMD EPYC).", "Together these used 29 vCPU-minutes."]}}